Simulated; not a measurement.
{"formula": "Mg2Ag3Zn", "space_group": "Cmmm", "property": "electric field gradients and quadrupole couplings", "method": {"name": "r²SCAN", "program": "dft", "known_error": "In our tests on 74 crystals, 83 quadrupole couplings of various elements lay typically 10% from the measured ones, and within 25% four times in five, though small ones can be far off."}, "caution": "Some of these results are doubtful; see the notes after them.", "structure": {"cell": {"a": 4.609, "b": 13.832, "c": 6.441}, "sites": [["Mg", "2a", 0, 0, 0], ["Mg", "2d", 0, 0, 0.5], ["Mg", "4i", 0, 0.3351, 0], ["Ag", "4l", 0, 0.5, 0.2549], ["Ag", "8n", 0, 0.1732, 0.2663], ["Zn", "4j", 0, 0.34, 0.5]], "relaxed_in": "r²SCAN", "starting_structure": "a calculated one from the Alexandria database"}, "values": {"sites": null}, "ground_state": {"method": "r²SCAN", "program": "dft", "energy_above_hull_meV_per_atom": 7, "magnetic_order": "none"}, "notes_on_the_results": {"notes": ["The gradients are for atoms at rest. Vzz is the tensor's principal value of largest size, in 10²¹ V/m², and η its asymmetry. C_Q is the size of eQVzz/h, for ⁶⁷Zn, which has spin 5/2 and Q = +122 mb (Stone, IAEA, INDC(NDS)-0833, 2021). A site's number counts its element's sites in the structure's order. None is given as a value, since a gradient at Zn didn't settle.", "The gradient at Zn didn't settle, since its Vzz of about −0.09 changes by 0.08 on a coarser mesh of k-points.", "Vzz at other sites: Mg1 +0.37, Mg2 −0.10, Mg3 −0.23, Ag1 +2.30, Ag2 +1.27. Vzz at Mg2 is unsure, since it changes much with the k-points.", "At another element's site that isn't called unsure, a coarser mesh of k-points may change the gradient by up to a quarter, or by 0.04 × 10²¹ V/m² where it is small."]}, "run_times": {"this_property": ["r²SCAN single point with electric field gradients (12 atoms, 900 k-points): 24 s on 16 vCPUs (Intel Xeon).", "r²SCAN single point with electric field gradients (12 atoms, 432 k-points): 45 s on 4 vCPUs (Intel Xeon).", "Together these used 9.4 vCPU-minutes."]}}